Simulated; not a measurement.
{"formula": "K4Mg3F10", "space_group": "I4/mmm", "property": "refractive index and optical absorption", "method": {"name": "r²SCAN by independent particles, moved to HSE06's gap, without excitons, local fields, phonons or spin–orbit coupling", "program": "dft", "known_error": "In our tests on 54 crystals with direct gaps over 1.2 eV, it missed the refractive index measured below the gap by 3% on average, while Abbe numbers were about a quarter too high, and absorption near the edge was often only half the measured."}, "notes": ["The onsets rest on HSE06's gap, which is too narrow in such halides, and leave out excitons, which lower a real edge and so take back part of that error. In our tests on five, that gap lay from 1.5 eV under the measured edge of absorption to 0.3 above it.", "The remaining notes are on the crystal's structure and ground state.", "The gap of a halide in r²SCAN is typically 25 to 35% too narrow, by our tests."], "values": {"refractive_index_at_long_wavelengths": 1.4, "electronic_permittivity": 1.97, "refractive_index_at_589_nm": 1.41, "birefringence_at_long_wavelengths": 0.0, "birefringence_at_589_nm": 0.0, "abbe_number": 120, "onset_of_direct_absorption_at_1_per_μm_eV": 9.28, "onset_above_band_gap_eV": 0.2, "onset_of_direct_absorption_at_10_per_μm_eV": 10.41, "direct_absorption_at_589_nm_per_μm": 0, "efficiency_of_an_ideal_solar_cell_0.5_μm_thick_by_direct_absorption_percent": 0.0}, "structure": {"cell": {"a": 3.974, "c": 29.021}, "sites": [["K", "4e", 0, 0, 0.2965], ["K", "4e", 0, 0, 0.4316], ["Mg", "2a", 0, 0, 0], ["Mg", "4e", 0, 0, 0.1376], ["F", "4c", 0, 0.5, 0], ["F", "4e", 0, 0, 0.0687], ["F", "4e", 0, 0, 0.2061], ["F", "8g", 0, 0.5, 0.137]], "relaxed_in": "r²SCAN", "starting_structure": "a calculated one from the Alexandria database"}, "ground_state": {"method": "r²SCAN", "program": "dft", "energy_above_hull_meV_per_atom": 0, "magnetic_order": "none"}, "notes_on_the_results": {"notes": ["Every transition is moved up by 1.33 eV, which makes the least direct gap 9.28 eV, as in HSE06. The band gap in HSE06 is 9.08 eV, and without phonons nothing is absorbed between the two.", "The transition across r²SCAN's least direct gap, at Γ, is allowed: its Kane energy 2|p|²/m is 3.67 eV, as a mean over polarisations (5.5 across c and 0.00 along c). That is summed over the 2 transitions within about 0.03 eV of the lowest. Another strong transition lies only 0.09 eV higher, and isn't counted.", "Some polarisation reaches 1 per μm at 9.28 eV, and at 9.36 eV all of them do, a spread of 0.08 eV. By axis, it is first reached at 9.28 eV across c and 9.36 eV along c.", "Up to 16 eV, the mean ε₂, smoothed by 0.1 eV, has peaks of 2.4 at 13.7 eV and 1.2 at 15.4 eV."]}, "run_times": {"this_property": ["HSE06 single point with band energies (17 atoms, 25 k-points, bands at 4 k-points): 7 s on 16 vCPUs (AMD EPYC).", "r²SCAN single point with independent-particle optics (17 atoms, 81 k-points, 129 bands, k·p interpolation between the k-points): 36 s on 4 vCPUs (AMD EPYC).", "r²SCAN single point with independent-particle optics (17 atoms, 81 k-points, 1 k-point for the optics, 41 empty bands): 11 s on 4 vCPUs (AMD EPYC).", "Together these used 5.0 vCPU-minutes."]}}